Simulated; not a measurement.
{"series": "Exchange of H in GeH3(GeH3) with a co-reactant, in the gas", "what_changes": "the co-reactant", "about": "These values are gathered from the members' own records, and the series may have further members that aren't given here. A pair of members is compared in the methods that have both. The methods disagree on it if two put it in opposite orders, each by more than any stated margin, and it's otherwise too close to tell if one is within that margin. Signs are counted likewise. A percentage is null where the mean size is within the margin. Agreement between methods doesn't show that they're right.", "quantities": [{"quantity": "the reaction's enthalpy at 298 K, in kJ/mol", "methods_and_checks": ["Single points, in Gaussian bases, on PBE0-D3(BJ) structures, with shared vibrational and spin–orbit terms. CCSD(T) is in a triple-zeta basis, with MP2's correction to quadruple zeta. A member may never have been made. The check that follows covers only the members that are marked as within it. On 30 measured exchange enthalpies (nearly all the mean, per ligand, of replacing all of a centre's halides, methyls or hydrides with HF or water), ωB97M-V is off by a mean of 5 kJ/mol (11%), and passes the marks that were set beforehand."], "members": [{"member": "HF, which leaves F on the centre and gives H–H", "note": "It's within the check.", "ωB97M-V": -36.1, "PBE0-D3(BJ)": -28.7, "r²SCAN-D4": -41.9, "ωB97M(2)": -35.9, "CCSD(T)": -30.3}, {"member": "NH3, which leaves NH2 on the centre and gives H–H", "ωB97M-V": 21.7, "PBE0-D3(BJ)": 23.3, "r²SCAN-D4": 17.9, "ωB97M(2)": 20.0, "CCSD(T)": 18.8}, {"member": "H2O, which leaves OH on the centre and gives H–H", "ωB97M-V": 1.3, "PBE0-D3(BJ)": 5.7, "r²SCAN-D4": -4.2, "ωB97M(2)": -0.6, "CCSD(T)": 1.0}], "agreement": {"margin": 4.0, "all methods": {"on_each_member's_sign": {"agree": 2, "disagree": 1}, "on_each_pair's_order": {"agree": 3, "disagree": 0}}, "PBE0-D3(BJ) against ωB97M-V": {"on_each_member's_sign": {"agree": 2, "disagree": 0, "too_close_to_tell": 1}, "on_each_pair's_order": {"agree": 3, "disagree": 0}, "mean_difference": 4.47, "mean_absolute_difference_as_percent_of_the_mean_size": 22.7, "mean_absolute_difference_in_changes_between_members_as_percent_of_their_mean_size": 10.0}, "r²SCAN-D4 against ωB97M-V": {"on_each_member's_sign": {"agree": 2, "disagree": 0, "too_close_to_tell": 1}, "on_each_pair's_order": {"agree": 3, "disagree": 0}, "mean_difference": -5.03, "mean_absolute_difference_as_percent_of_the_mean_size": 25.5, "mean_absolute_difference_in_changes_between_members_as_percent_of_their_mean_size": 3.5}, "ωB97M(2) against ωB97M-V": {"on_each_member's_sign": {"agree": 2, "disagree": 0, "too_close_to_tell": 1}, "on_each_pair's_order": {"agree": 3, "disagree": 0}, "mean_difference": -1.13, "mean_absolute_difference_as_percent_of_the_mean_size": 6.4, "mean_absolute_difference_in_changes_between_members_as_percent_of_their_mean_size": 3.6}, "CCSD(T) against ωB97M-V": {"on_each_member's_sign": {"agree": 2, "disagree": 0, "too_close_to_tell": 1}, "on_each_pair's_order": {"agree": 3, "disagree": 0}, "mean_difference": 0.867, "mean_absolute_difference_as_percent_of_the_mean_size": 15.2, "mean_absolute_difference_in_changes_between_members_as_percent_of_their_mean_size": 15.1}}}, {"quantity": "the saddle point's enthalpy over the separate reactants at 298 K, in kJ/mol", "methods_and_checks": ["Single points, in Gaussian bases, on PBE0-D3(BJ) structures, with shared vibrational and spin–orbit terms. CCSD(T) is in a triple-zeta basis, with MP2's correction to quadruple zeta. A member may never have been made. The check that follows covers only the members that are marked as within it. A check on 9 measured activation energies (of β-hydride elimination from alkyls of B, Al and Ga, and of the decay of SiH4, Si2H6 and GeH4) missed its marks, as only 5 gave a saddle in PBE0. With ωB97M-V added for such saddles, 9 of the same cases give one, and ωB97M-V is off by a mean of 10 kJ/mol (6.3%), and most on Si2H6, whose saddle lies under its products. Its changes between like molecules are 83% off, and too few are clear for a verdict. Any complex of the two reactants isn't calculated here. Where a Lewis acid meets a base such as NH3 or H2O, the barrier from their complex can be higher by 100 kJ/mol or more."], "members": [{"member": "HF, which leaves F on the centre and gives H–H", "ωB97M-V": 154.8, "PBE0-D3(BJ)": 150.0, "r²SCAN-D4": 138.8, "ωB97M(2)": 161.3, "CCSD(T)": 171.2}, {"member": "NH3, which leaves NH2 on the centre and gives H–H", "ωB97M-V": 200.1, "PBE0-D3(BJ)": 185.7, "r²SCAN-D4": 187.0, "ωB97M(2)": 205.9, "CCSD(T)": 208.6}, {"member": "H2O, which leaves OH on the centre and gives H–H", "ωB97M-V": 199.5, "PBE0-D3(BJ)": 187.8, "r²SCAN-D4": 180.6, "ωB97M(2)": 205.2, "CCSD(T)": 210.7}], "agreement": {"margin": 4.0, "all methods": {"on_each_member's_sign": {"agree": 3, "disagree": 0}, "on_each_pair's_order": {"agree": 2, "disagree": 0, "too_close_to_tell": 1}}, "PBE0-D3(BJ) against ωB97M-V": {"on_each_member's_sign": {"agree": 3, "disagree": 0}, "on_each_pair's_order": {"agree": 2, "disagree": 0, "too_close_to_tell": 1}, "mean_difference": -10.3, "mean_absolute_difference_as_percent_of_the_mean_size": 5.6, "mean_absolute_difference_in_changes_between_members_as_percent_of_their_mean_size": 21.2}, "r²SCAN-D4 against ωB97M-V": {"on_each_member's_sign": {"agree": 3, "disagree": 0}, "on_each_pair's_order": {"agree": 2, "disagree": 0, "too_close_to_tell": 1}, "mean_difference": -16.0, "mean_absolute_difference_as_percent_of_the_mean_size": 8.7, "mean_absolute_difference_in_changes_between_members_as_percent_of_their_mean_size": 12.8}, "ωB97M(2) against ωB97M-V": {"on_each_member's_sign": {"agree": 3, "disagree": 0}, "on_each_pair's_order": {"agree": 2, "disagree": 0, "too_close_to_tell": 1}, "mean_difference": 6.0, "mean_absolute_difference_as_percent_of_the_mean_size": 3.2, "mean_absolute_difference_in_changes_between_members_as_percent_of_their_mean_size": 1.8}, "CCSD(T) against ωB97M-V": {"on_each_member's_sign": {"agree": 3, "disagree": 0}, "on_each_pair's_order": {"agree": 2, "disagree": 0, "too_close_to_tell": 1}, "mean_difference": 12.0, "mean_absolute_difference_as_percent_of_the_mean_size": 6.5, "mean_absolute_difference_in_changes_between_members_as_percent_of_their_mean_size": 17.4}}}]}